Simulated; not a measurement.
{"formula": "CuZn2GaTe4", "space_group": "I-42m", "property": "spin–orbit splittings at the band edges", "method": {"name": "r²SCAN with spin–orbit coupling", "program": "dft", "known_error": "In our tests on 11 semiconductors with no atom heavier than tellurium, r²SCAN's split-off energies were typically 5% under the measured ones (in Carrier and Wei, arXiv:cond-mat/0403409), while its gaps are usually too narrow, and its spin splittings have had only one test against measurement (Sakano et al., arXiv:1205.3005)."}, "notes": ["The bands, and so the gap, were made self-consistent with spin–orbit coupling, with no atom moved.", "The remaining notes are on the crystal's structure and ground state.", "r²SCAN+rVV10 puts Cu's and Ag's filled d levels too high, so such a compound's gap is typically 0.6 to 1.1 eV too narrow, and can close.", "With spin–orbit coupling a gap in r²SCAN+rVV10 is usually too narrow, so it needn't be nearer the real one than the gap without."], "values": {"r²SCAN_gap_without_the_coupling_eV": 1.2, "r²SCAN_gap_with_the_coupling_eV": 1.0, "valence_top_at": "Γ", "conduction_bottom_at": "Γ", "valence_split_off_energy_eV": 0.62, "valence_spin_splitting_meV": 1, "valence_spin_splitting_coefficient_α_eV_Å": 0.07, "conduction_spin_splitting_meV": 0, "conduction_spin_splitting_coefficient_α_eV_Å": "under 0.05"}, "structure": {"cell": {"a": 6.043, "c": 12.049}, "sites": [["Cu", "2a", 0, 0, 0], ["Zn", "4d", 0, 0.5, 0.25], ["Ga", "2b", 0, 0, 0.5], ["Te", "8i", 0.245, 0.245, 0.1228]], "relaxed_in": "r²SCAN+rVV10", "starting_structure": "a calculated one from the Materials Project"}, "ground_state": {"method": "r²SCAN+rVV10", "program": "dft", "energy_above_hull_meV_per_atom": 5, "magnetic_order": "none"}, "notes_on_the_results": {"notes": ["Without the coupling, the valence edge at Γ has three levels within 34 meV. With it, the second pair of levels there lies 21 meV lower than the first, and the third 633 meV lower. That fits one threefold level which the crystal field has split, with a split-off energy of 622 meV, though the levels' orbitals weren't examined.", "Without the coupling, the conduction edge isn't a threefold level that lies clear of the other bands, so it gets no split-off energy.", "Spins at the valence edge: the band's two branches lie within 1 meV of each other. Near Γ they part by 2αk, with a linear coefficient α of 0.07 eV Å across [0 0 1] and next to nothing along it. The spins turn the opposite way to k as k goes round the point, in Dresselhaus's pattern. Their component along any one axis makes up at most 50% of their squared length, with each direction of k weighted by its splitting squared.", "Spins at the conduction edge: the band's two branches lie within 1 meV of each other. Near Γ they have no splitting that is linear in k, or one with a coefficient under 0.05 eV Å."]}, "run_times": {"this_property": ["r²SCAN single point, 2 runs (8 atoms): 5 s (75 k-points) and 9 s (200 k-points) on 4 vCPUs (AMD EPYC).", "r²SCAN single point with band energies, 2 runs (8 atoms, 75 k-points): 9 s (bands at 17 k-points) and 15 s (bands at 49 k-points) on 4 vCPUs (AMD EPYC).", "r²SCAN+SOC single point with band energies (8 atoms, 75 k-points, with a search for the band edges): 91 s on 16 vCPUs (AMD EPYC).", "Together these used 27 vCPU-minutes."]}}